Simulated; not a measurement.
{"formula": "VPd5Pt5", "space_group": "P1", "property": "relaxed structure and formation energy", "method": {"name": "r²SCAN", "program": "dft", "known_error": "On magnetic metals in our tests, it missed measured formation enthalpies by 0.08 eV per atom and volumes by 2% on average. Its competing phases and elements may have used any of our builds. Put on one zero, their energies agreed within 0.13 meV per atom in nine of ten, but about one magnetic run in fifty ended in another state."}, "notes": ["A learned potential took the relaxation's first steps, and DFT finished it. No distortion of lower symmetry was looked for, except any that an order of spins or orbitals brings, so the crystal may be unstable against one.", "The values with spin–orbit coupling rest on a further run, with no atom moved and the spins started along c. All the others leave it out.", "The hull is built from a list of measured and predicted phases of these elements, in the same method. Most of those were relaxed by a learned potential and then loosely by DFT, which in a few left the potential's cell as it was.", "In our tests the cohesive energies of 22 transition metals missed by 0.4 eV per atom on average, and a compound carries its elements' errors in proportion.", "The states at the Fermi level are averaged over about 0.1 eV.", "A label such as Pd1 counts that element's sites, in the structure's order.", "The formation energy is relative to bcc V, fcc Pd (ferromagnetic in r²SCAN, unlike the real metal; the moments lower that metal by about 10 meV per Pd atom) and fcc Pt.", "Our list of phases has no other structure of this formula, so none was compared.", "r²SCAN can give a metal moments that are too large, or that the real one lacks, and can choose the wrong order."], "structure": {"cell": {"a": 4.778, "b": 4.783, "c": 7.311, "alpha": 90.04, "beta": 83.82, "gamma": 80.51}, "sites": [["V", "1a", 0, 0, 0], ["Pd", "1a", 0.0984, 0.7998, 0.6374], ["Pd", "1a", 0.1879, 0.6305, 0.2603], ["Pd", "1a", 0.2788, 0.4362, 0.9029], ["Pd", "1a", 0.5534, 0.8901, 0.8177], ["Pd", "1a", 0.7432, 0.532, 0.0812], ["Pt", "1a", 0.3751, 0.2555, 0.5383], ["Pt", "1a", 0.4617, 0.0756, 0.1704], ["Pt", "1a", 0.6438, 0.7128, 0.4494], ["Pt", "1a", 0.8325, 0.3356, 0.7263], ["Pt", "1a", 0.9166, 0.169, 0.352]], "relaxed_in": "r²SCAN", "before_relaxation": {"source": "a calculated one from the Alexandria database", "space_group": "P1", "cell": {"a": 4.812, "b": 4.823, "c": 7.362, "alpha": 89.98, "beta": 83.83, "gamma": 80.44}, "sites": [["V", "1a", 0, 0, 0], ["Pd", "1a", 0.0997, 0.7971, 0.6373], ["Pd", "1a", 0.191, 0.6289, 0.2599], ["Pd", "1a", 0.28, 0.4339, 0.9029], ["Pd", "1a", 0.5541, 0.888, 0.817], ["Pd", "1a", 0.7466, 0.5303, 0.0807], ["Pt", "1a", 0.3761, 0.2531, 0.5374], ["Pt", "1a", 0.4646, 0.0731, 0.1688], ["Pt", "1a", 0.646, 0.7101, 0.4493], ["Pt", "1a", 0.8344, 0.3315, 0.7259], ["Pt", "1a", 0.9193, 0.1658, 0.3499]]}}, "values": {"formation_energy_eV_per_atom": -0.183, "energy_above_hull_meV_per_atom": 45, "cohesive_energy_eV_per_atom": 5.05, "band_gap_eV": 0.0, "states_at_fermi_level_per_eV_per_atom": 1.02, "unenhanced_sommerfeld_coefficient_mJ_per_K2_per_mol_of_atoms": 2.39, "density_g_per_cm3": 15.8, "volume_Å3_per_atom": 14.89, "magnetic_order": "ferrimagnetic", "kind_of_order_is_decided_in_this_method": true, "net_moment_μB_per_formula_unit": 0.02, "formation_energy_with_spin_orbit_eV_per_atom": -0.181, "band_gap_with_spin_orbit_eV": 0.0, "states_at_fermi_level_with_spin_orbit_per_eV_per_atom": 1.01, "dimensions_of_bonding": 3, "is_polar": true, "nearest_neighbours_Å": {"V–Pd": 2.67, "V–Pt": 2.67, "Pd–Pt": 2.69, "Pt–Pt": 2.74}, "neighbours": {"V": "4 Pt (2 at 2.67, 1 at 2.70 and 1 at 2.72 Å) and 8 Pd at 2.67 to 2.86 Å [cuboctahedron]", "Pd1 and Pd2": "7 Pt at 2.71 to 2.85 Å, 4 Pd at 2.72 to 2.84 Å and 1 V at 2.72 to 2.78 Å [cuboctahedron]", "Pd3": "2 V at 2.71 and 2.86 Å, 6 Pd at 2.71 to 2.79 Å and 4 Pt at 2.72 to 2.78 Å [cuboctahedron]", "Pd4 and Pd5": "5 Pt at 2.69 to 2.81 Å, 5 Pd at 2.71 to 2.79 Å and 2 V at 2.67 to 2.80 Å [cuboctahedron]", "Pt1": "7 Pt at 2.74 to 2.79 Å and 5 Pd at 2.77 to 2.83 Å [cuboctahedron]", "Pt2": "6 Pd at 2.69 to 2.80 Å, 2 V at 2.70 and 2.72 Å and 4 Pt (2 at 2.76, 1 at 2.79 and 1 at 2.80 Å) [cuboctahedron]", "Pt3": "6 Pt at 2.74 to 2.83 Å and 6 Pd (4 at 2.78 and 2 at 2.79 Å) [cuboctahedron]", "Pt4": "1 V at 2.67 Å, 7 Pd at 2.71 to 2.81 Å and 4 Pt at 2.77 to 2.83 Å [cuboctahedron]", "Pt5": "1 V at 2.67 Å, 4 Pd at 2.73 to 2.85 Å and 7 Pt at 2.76 to 2.82 Å [cuboctahedron]"}, "lowest_mixture_of_other_formulas": [{"formula": "VPd5Pt6", "space_group": "Cmmm", "share_of_atoms": 0.727, "formation_energy_eV_per_atom": -0.221, "structure_is_by_analogy": true}, {"formula": "VPd4Pt3", "space_group": "Immm", "share_of_atoms": 0.242, "formation_energy_eV_per_atom": -0.276, "structure_is_from": "Alexandria"}, {"formula": "Pd", "share_of_atoms": 0.03}], "energy_above_that_mixture_meV_per_atom": 45}, "run_times": {"relaxation_and_ground_state": ["The learned potential PET-OMat, first guess at the structure, which DFT may not use (11 atoms): 10 s on 4 vCPUs (AMD EPYC).", "r²SCAN single point (11 atoms, 60 k-points, spin-polarised): 48 s on 4 vCPUs (Intel Xeon).", "r²SCAN single point, 16 runs: from 11 s (11 atoms, 216 k-points, light settings) to 6.0 min (22 atoms, 288 k-points, spin-polarised) on 16 vCPUs, summing to 23 min.", "r²SCAN relaxation (11 atoms, 240 k-points, spin-polarised, 5 steps): 62 s on 16 vCPUs (AMD EPYC).", "r²SCAN single point with band energies, 2 runs (11 atoms, 576 k-points, spin-polarised): 95 s (bands at 354 k-points) and 3.7 min (bands at 355 k-points) on 16 vCPUs.", "r²SCAN single point with density of states (11 atoms, 120 k-points, 960-point k-mesh for the density of states, spin-polarised): 1.7 min on 16 vCPUs (Intel Xeon).", "r²SCAN+SOC single point with density of states (11 atoms, 120 k-points, 960-point k-mesh for the density of states): 10 min on 16 vCPUs (Intel Xeon).", "Together these used 11 vCPU-hours."]}}